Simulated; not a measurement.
{"formula": "Cu3NbTe3S", "space_group": "R3m", "property": "Seebeck coefficient against doping and temperature", "of": {"carriers": "holes"}, "method": {"name": "Boltzmann equation at a constant relaxation time, on HSE06's bands with spin–orbit coupling, as our own script fitted them to its levels and r²SCAN's", "program": "The DFT code and BoltzTraP2 26.3.1", "known_error": "In our tests on 16 doped crystals with gaps under 1 eV in r²SCAN, it missed 66 measured coefficients by 20 μV/K in the median, and nine in ten by under 70."}, "notes": ["BoltzTraP2 interpolated the bands from 195 k-points that symmetry leaves distinct, and misses further points near the edges by about 2 meV.", "Each mass is that of one parabolic band with as many holes and the same conductivity or Seebeck coefficient.", "The values without an axis are for grains of all orientations side by side.", "While one sign of carrier conducts, the coefficient depends on how the relaxation time changes with energy, and not on its length. The second set of values has scattering in proportion to the density of states, which in doped crystals missed measurements by more, nearly always falling short, and sometimes had the wrong sign.", "Doping only moves the Fermi level in the static crystal's bands, which is crude at 10²¹ per cm³. Phonon drag and polarons are left out, and whether the crystal can be so doped or so heated isn't calculated.", "The remaining notes are on the crystal's structure and ground state.", "r²SCAN+rVV10 puts Cu's and Ag's filled d levels too high, so such a compound's gap is typically 0.6 to 1.1 eV too narrow, and can close."], "caution": "Some of these results are doubtful; see the notes after them.", "values": {"net_doping_per_cm3": [1e+18, 1e+19, 1e+20, 1e+21], "seebeck_coefficient_microvolt_per_K": {"300 K": [378, 188, 58, null], "600 K": [470, 276, 114, 69], "900 K": [536, 341, 169, 94]}, "seebeck_coefficient_with_scattering_by_density_of_states_microvolt_per_K": {"300 K": [331, 143, 25, null], "600 K": [411, 217, 55, -24], "900 K": [462, 266, 88, -24]}, "seebeck_coefficient_by_axis_microvolt_per_K": {"a": {"300 K": [379, 188, 57, null], "600 K": [469, 274, 110, 56], "900 K": [530, 335, 160, 78]}, "c": {"300 K": [373, 185, 62, null], "600 K": [473, 280, 126, 91], "900 K": [554, 360, 196, 122]}}, "conductivity_over_relaxation_time_1e18_per_ohm_m_s": {"300 K": [0.066, 0.66, 5.6, null], "600 K": [0.061, 0.6, 5.3, 30], "900 K": [0.054, 0.53, 4.7, 28]}, "conductivity_over_relaxation_time_by_axis_1e18_per_ohm_m_s": {"a": {"300 K": [0.076, 0.76, 6.5, null], "600 K": [0.07, 0.69, 6.0, 29], "900 K": [0.061, 0.6, 5.2, 26]}, "c": {"300 K": [0.046, 0.45, 3.9, null], "600 K": [0.042, 0.41, 3.7, 33], "900 K": [0.039, 0.38, 3.6, 30]}}, "undoped_seebeck_coefficient_microvolt_per_K": {"900 K": 382}, "undoped_seebeck_coefficient_with_scattering_by_density_of_states_microvolt_per_K": {"900 K": 751}, "undoped_seebeck_coefficient_by_axis_microvolt_per_K": {"a": {"900 K": 408}, "c": {"900 K": 306}}, "undoped_conductivity_over_relaxation_time_1e18_per_ohm_m_s": {"900 K": 0.0015}, "undoped_conductivity_over_relaxation_time_by_axis_1e18_per_ohm_m_s": {"a": {"900 K": 0.0017}, "c": {"900 K": 0.0012}}, "undoped_carriers_of_each_sign_per_cm3": {"900 K": 2.1e+16}, "fermi_level_below_the_valence_band_top_eV": {"300 K": [-0.05, 0.02, 0.17, null], "600 K": [-0.16, -0.03, 0.15, 0.48], "900 K": [-0.29, -0.11, 0.11, 0.44]}, "conductivity_mass_in_electron_masses": {"300 K": [0.43, 0.43, 0.5, null], "600 K": [0.46, 0.47, 0.54, 0.93], "900 K": [0.53, 0.53, 0.6, 1.0]}, "seebeck_mass_in_electron_masses": {"300 K": [0.4, 0.4, 0.43, null], "600 K": [0.42, 0.42, 0.45, 1.2], "900 K": [0.46, 0.47, 0.53, 1.1]}, "highest_power_factor_over_relaxation_time_1e10_W_per_m_K2_s": {"300 K": 4.4, "600 K": 14, "900 K": 25}, "doping_at_that_power_factor_per_cm3": {"300 K": 1e+21, "600 K": 1e+21, "900 K": 1e+21}, "seebeck_coefficient_at_that_power_factor_microvolt_per_K": {"300 K": 38, "600 K": 69, "900 K": 94}, "with_a_coefficient_of_at_least_100_microvolt_per_K": {"highest_power_factor_over_relaxation_time_1e10_W_per_m_K2_s": {"300 K": 2.5, "600 K": 6.8, "900 K": 23}, "doping_at_that_power_factor_per_cm3": {"300 K": 2e+19, "600 K": 7e+19, "900 K": 7e+20}, "seebeck_coefficient_at_that_power_factor_microvolt_per_K": {"300 K": 134, "600 K": 133, "900 K": 101}}, "gap_of_these_bands_eV": 1.39}, "structure": {"cell": {"a": 8.12, "c": 10.241}, "sites": [["Cu", "9b", 0.1605, 0.8395, 0], ["Nb", "3a", 0, 0, 0.1706], ["Te", "9b", 0.1777, 0.8223, 0.2547], ["S", "3a", 0, 0, 0.9445]], "relaxed_in": "r²SCAN+rVV10", "starting_structure": "a calculated one, made by putting other elements into a structure from the Materials Project or the Crystallography Open Database and relaxing it with the learned potential PET-OMat"}, "ground_state": {"method": "r²SCAN+rVV10", "program": "dft", "energy_above_hull_meV_per_atom": 22, "magnetic_order": "none"}, "notes_on_the_results": {"notes": ["The bands are r²SCAN's, corrected by a fit to HSE06's own levels at 36 k-points. Near the edges the fit misses a point that is left out of it by about 7 meV, on average.", "The bands have a gap of 1.39 eV, against a gap of 0.98 eV in r²SCAN with spin–orbit coupling.", "Within 0.3 eV of their top, the valence bands have maxima at the zone-boundary point k = (0, 0, 1.5) (one valley). Here k is in the reciprocal axes of the conventional cell. Valleys with a barrier of under 15 meV between them count as one.", "The undoped values hang on the gap, and the coefficient above all on the assumption that electrons and holes have the same relaxation time. At 900 K they hold only for a perfect crystal, since a real one's defects can outnumber so few carriers. At 300 and 600 K the gap is too wide for the sums to give them.", "A null Seebeck coefficient at one doping is where the Fermi level would lie over 0.5 eV beyond the gap, which wasn't calculated.", "The highest power factor is sought among the dopings of 10¹⁷ to 10²¹ per cm³ that give the coefficient the carriers' own sign, and leave the Fermi level within 0.5 eV of the gap. At 300, 600 and 900 K it is still rising at one of those limits. At 300, 600 and 900 K its coefficient is under 100 μV/K in size, so the carriers' own conduction of heat would leave a poor thermoelectric."]}, "run_times": {"this_property": ["r²SCAN single point, 2 runs (8 atoms): 12 s (54 k-points) and 13 s (256 k-points) on 4 vCPUs (AMD EPYC).", "r²SCAN single point with band energies, 2 runs (8 atoms, 54 k-points): 17 s (bands at 20 k-points) and 22 s (bands at 50 k-points) on 4 vCPUs (AMD EPYC).", "r²SCAN+SOC single point with band energies, 5 runs (8 atoms, 54 k-points): from 15 s (bands at 35 k-points) to 22 s (bands at 65 k-points) on 16 vCPUs (AMD EPYC), summing to 97 s.", "r²SCAN+SOC single point with band energies, 2 runs (8 atoms, 54 k-points): 14 s (bands at 6 k-points) and 25 s (bands at 9 k-points) on 4 vCPUs (AMD EPYC).", "Gaussian-process model of a hybrid's correction to the bands, 3 runs: 1 to 2 s each on 4 vCPUs (AMD EPYC), summing to 5 s.", "HSE06+SOC single point with band energies, 2 runs (8 atoms, 3×3×3 k-mesh, light settings): 2.4 min (bands at 12 k-points) and 5.8 min (bands at 18 k-points) on 16 vCPUs.", "BoltzTraP2, band interpolation and Boltzmann transport (8 atoms, 16 bands, 195 irreducible k-points): 7 s on 4 vCPUs (AMD EPYC).", "BoltzTraP2, band interpolation and search for valleys (8 atoms, 16 bands, 195 irreducible k-points): 3 s on 4 vCPUs (AMD EPYC).", "Together these used 2.8 vCPU-hours."]}}